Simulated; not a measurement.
{"formula": "AuTeO4", "space_group": "C2/m", "property": "band gap", "method": {"name": "HSE06, without phonons or spin–orbit coupling, but for the values that name the coupling", "program": "dft", "known_error": "In our one test on a compound with trivalent Cu, Ag or Au, the mixed-valent AgO, HSE06's gap was a few tenths of an eV narrower than the measured one, though it often overstates other metals' gaps between d levels."}, "notes": ["HSE06's band edges were sought on its k-mesh, at points where the ground state's bands lie at or near their edges, and where its own levels pointed to a narrower gap. So a place that symmetry doesn't fix is usually taken from those bands, and is only rough.", "The change that spin–orbit coupling makes to the gap is from HSE06 made self-consistent with it.", "Coordinates of k are in the reciprocal axes of the conventional cell."], "structure": {"cell": {"a": 7.222, "b": 11.765, "c": 4.743, "beta": 130.03}, "sites": [["Au", "2a", 0, 0, 0], ["Au", "2b", 0, 0.5, 0], ["Te", "4f", 0.25, 0.25, 0.5], ["O", "4g", 0, 0.1772, 0], ["O", "4h", 0, 0.3129, 0.5], ["O", "8j", 0.2467, 0.1169, 0.7145]], "relaxed_in": "r²SCAN", "starting_structure": "a guess, made by putting other elements into another crystal's structure, and relaxing or resizing it with learned potentials"}, "values": {"band_gap_eV": 1.43, "gap_type": "indirect", "valence_top_at": "near k = (0.35, 0, −0.19)", "conduction_bottom_at": "Γ", "least_direct_gap_eV": 1.5, "least_direct_gap_at": "Γ", "band_gap_with_spin_orbit_eV": 1.34, "least_direct_gap_with_spin_orbit_eV": 1.4}, "ground_state": {"method": "r²SCAN", "program": "dft", "energy_above_hull_meV_per_atom": 61, "band_gap_eV": 0.72, "band_gap_with_spin_orbit_eV": 0.65, "magnetic_order": "none"}, "notes_on_the_results": {"notes": ["In hindsight, the test on AgO probably shows no error of HSE06's.", "The remaining notes are on the crystal's structure and ground state.", "The crystal's relaxation began in space group P2_1/c with 24 atoms in the primitive cell, and ended within 0.03 Å of the higher symmetry of space group C2/m."]}, "run_times": {"this_property": ["HSE06 single point with band energies, 2 runs (12 atoms): 13 s (36 k-points, bands at 2 k-points) and 28 s (112 k-points, bands at 8 k-points) on 16 vCPUs (AMD EPYC).", "HSE06+SOC single point with band energies (12 atoms, 36 k-points, bands at 2 k-points): 92 s on 16 vCPUs (AMD EPYC).", "Together these used 35 vCPU-minutes."]}}